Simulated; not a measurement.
{"formula": "CsHP2O6", "space_group": "P-1", "property": "spin–orbit splittings at the band edges", "method": {"name": "r²SCAN with spin–orbit coupling", "program": "dft", "known_error": "In our tests on 11 semiconductors with no atom heavier than tellurium, r²SCAN's split-off energies were typically 5% under the measured ones (in Carrier and Wei, arXiv:cond-mat/0403409), while its gaps are usually too narrow, and its spin splittings have had only one test against measurement (Sakano et al., arXiv:1205.3005)."}, "notes": ["The bands, and so the gap, were made self-consistent with spin–orbit coupling, with no atom moved.", "The crystal has an inversion, which with time reversal keeps every level twofold, so no band's spins are split.", "Coordinates of k are in the reciprocal axes of the conventional cell.", "The remaining notes are on the crystal's structure and ground state.", "The gap in r²SCAN is typically 20 to 30% too narrow, by our tests."], "caution": "The crystal's structure or ground state is in some doubt; see the notes after the results.", "values": {"r²SCAN_gap_without_the_coupling_eV": 6.14, "r²SCAN_gap_with_the_coupling_eV": 6.14, "valence_top_at": "near k = (0.17, 0.33, −0.42)", "conduction_bottom_at": "Γ", "valence_spin_splitting_meV": 0, "valence_spin_splitting_coefficient_α_eV_Å": 0, "conduction_spin_splitting_meV": 0, "conduction_spin_splitting_coefficient_α_eV_Å": 0}, "structure": {"cell": {"a": 4.626, "b": 8.158, "c": 9.262, "alpha": 93.99, "beta": 106.22, "gamma": 105.37}, "sites": [["Cs", "2i", 0.26, 0.177, 0.3673], ["H", "2i", 0.2773, 0.7038, 0.8955], ["P", "2i", -0.0537, 0.6021, 0.2575], ["P", "2i", 0.5328, 0.2287, 0.8527], ["O", "2i", 0.2225, 0.5856, 0.762], ["O", "2i", 0.0572, 0.7093, 0.4081], ["O", "2i", 0.2661, 0.3115, 0.8681], ["O", "2i", 0.228, 0.6105, 0.1844], ["O", "2i", 0.4255, 0.0767, 0.7352], ["O", "2i", 0.3129, 0.7994, 0.9854]], "relaxed_in": "r²SCAN", "starting_structure": "a guess, made by putting other elements into another crystal's structure, and relaxing or resizing it with learned potentials"}, "ground_state": {"method": "r²SCAN", "program": "dft", "energy_above_hull_meV_per_atom": 0, "magnetic_order": "none"}, "notes_on_the_results": {"notes": ["Without the coupling, neither edge is a threefold level that lies clear of the other bands, so no split-off energy is given.", "The remaining notes are on the crystal's structure and ground state.", "The crystal's relaxation moved far from the starting structure."]}, "run_times": {"this_property": ["r²SCAN+SOC single point with band energies (20 atoms, 36 k-points, with a search for the band edges over many further k-points): 21 s on 16 vCPUs (AMD EPYC)."]}}